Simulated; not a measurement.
{"formula": "Sr3Mg7Ga4", "space_group": "C2/m", "property": "relaxed structure and formation energy", "method": {"name": "r²SCAN", "program": "dft", "known_error": "On alloys and other crystals with few anions or none in our tests, it missed measured formation enthalpies by 0.05 eV per atom and volumes by 1.5% on average. Its competing phases and elements may have used any of our builds. Put on one zero, their energies agreed within 0.13 meV per atom in nine of ten, but about one magnetic run in fifty ended in another state."}, "notes": ["A learned potential took the relaxation's first steps, and DFT finished it. No distortion of lower symmetry was looked for, except any that an order of spins or orbitals brings, so the crystal may be unstable against one.", "The hull is built from a list of measured and predicted phases of these elements, in the same method. Most of those were relaxed by a learned potential and then loosely by DFT, which in a few left the potential's cell as it was.", "The states at the Fermi level are averaged over about 0.1 eV.", "A label such as Sr1 counts that element's sites, in the structure's order.", "The formation energy is relative to fcc Sr (ferromagnetic in r²SCAN, unlike the real metal; the moments lower that metal by about 8 meV per Sr atom), hcp Mg and α-Ga.", "Our list of phases has no other structure of this formula, so none was compared."], "values": {"formation_energy_eV_per_atom": -0.289, "energy_above_hull_meV_per_atom": 18, "cohesive_energy_eV_per_atom": 2.34, "band_gap_eV": 0.0, "states_at_fermi_level_per_eV_per_atom": 0.45, "unenhanced_sommerfeld_coefficient_mJ_per_K2_per_mol_of_atoms": 1.07, "density_g_per_cm3": 3.36, "volume_Å3_per_atom": 25.12, "magnetic_order": "none", "dimensions_of_bonding": 3, "is_polar": false, "nearest_neighbours_Å": {"Mg–Ga": 2.82, "Sr–Ga": 3.29}, "neighbours": {"Sr1": "6 Ga (2 at 3.43 and 4 at 3.49 Å) and 10 Mg (2 at 3.67, 4 at 3.80 and 4 at 3.84 Å)", "Sr2": "4 Ga (2 at 3.29 and 2 at 3.37 Å) and 10 Mg at 3.38 to 3.65 Å", "Mg1": "2 Ga at 2.87 Å (180° apart), 6 Mg (4 at 3.28 and 2 at 3.42 Å) and 4 Sr at 3.61 Å [cuboctahedron]", "Mg2": "3 Ga (2 at 2.82 and 1 at 2.88 Å), 5 Mg (2 at 3.20, 2 at 3.36 and 1 at 3.42 Å) and 4 Sr (1 at 3.43, 2 at 3.60 and 1 at 3.67 Å)", "Mg3": "4 Ga (2 at 2.83, 1 at 2.92 and 1 at 2.94 Å), 1 Mg at 2.97 Å and 5 Sr (2 at 3.38, 1 at 3.54 and 2 at 3.80 Å) [2 more Mg at 3.58 Å]", "Mg4": "3 Ga (1 at 2.83 and 2 at 2.90 Å), 5 Mg (1 at 2.97, 2 at 3.20 and 2 at 3.28 Å) and 4 Sr (1 at 3.57, 1 at 3.65 and 2 at 3.84 Å)", "Ga1": "6 Mg at 2.83 to 2.94 Å and 3 Sr (2 at 3.37 and 1 at 3.43 Å)", "Ga2": "5 Mg at 2.82 to 2.92 Å and 4 Sr (2 at 3.29 and 2 at 3.49 Å)"}, "lowest_mixture_of_other_formulas": [{"formula": "SrMg2Ga2", "space_group": "I4/mmm", "share_of_atoms": 0.483, "formation_energy_eV_per_atom": -0.39, "structure_is_from": "OQMD"}, {"formula": "SrMgGa", "space_group": "P4/nmm", "share_of_atoms": 0.277, "formation_energy_eV_per_atom": -0.382, "structure_is_from": "Alexandria"}, {"formula": "Sr2Mg17", "space_group": "P6_3/mmc", "share_of_atoms": 0.239, "formation_energy_eV_per_atom": -0.053, "structure_is_from": "the Materials Project"}], "energy_above_that_mixture_meV_per_atom": 18}, "structure": {"cell": {"a": 17.438, "b": 4.641, "c": 10.755, "beta": 126.08}, "sites": [["Sr", "2a", 0, 0, 0], ["Sr", "4i", 0.304, 0, 0.2951], ["Mg", "2c", 0, 0, 0.5], ["Mg", "4i", 0.1639, 0, 0.4222], ["Mg", "4i", 0.3218, 0, 0.9841], ["Mg", "4i", 0.4923, 0, 0.7079], ["Ga", "4i", 0.1156, 0, 0.8299], ["Ga", "4i", 0.3378, 0, 0.7283]], "relaxed_in": "r²SCAN", "before_relaxation": {"source": "a calculated one from the Alexandria database", "space_group": "C2/m", "cell": {"a": 17.516, "b": 4.658, "c": 10.845, "beta": 126.23}, "sites": [["Sr", "2a", 0, 0, 0], ["Sr", "4i", 0.3045, 0, 0.2956], ["Mg", "2c", 0, 0, 0.5], ["Mg", "4i", 0.1634, 0, 0.4217], ["Mg", "4i", 0.3219, 0, 0.9839], ["Mg", "4i", 0.4912, 0, 0.707], ["Ga", "4i", 0.1162, 0, 0.8297], ["Ga", "4i", 0.3377, 0, 0.73]]}}, "notes_on_the_results": {"notes": ["The relaxed crystal is itself among the listed phases, one from Alexandria.", "No lower state came from starting with parallel or opposed spins."]}, "run_times": {"relaxation_and_ground_state": ["The learned potential PET-MAD, first guess at the structure, which DFT may not use (14 atoms): 15 s on 4 vCPUs (AMD EPYC).", "r²SCAN single point, 2 runs (14 atoms): 15 s (96 k-points, light settings) and 26 s (36 k-points, spin-polarised) on 4 vCPUs (AMD EPYC).", "r²SCAN single point, 8 runs: from 12 s (14 atoms, 96 k-points, spin-polarised, light settings) to 25 s (28 atoms, 48 k-points, spin-polarised, light settings) on 16 vCPUs (AMD EPYC), summing to 2.3 min.", "r²SCAN relaxation (14 atoms, 120 k-points, 5 steps): 15 s on 16 vCPUs (AMD EPYC).", "r²SCAN single point with band energies (14 atoms, 135 k-points, bands at 178 k-points): 21 s on 16 vCPUs (AMD EPYC).", "Together these used 50 vCPU-minutes."]}}